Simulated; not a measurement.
{"formula": "WFePt4", "space_group": "P4/mmm", "property": "orbital make-up of the electronic states", "method": {"name": "r²SCAN, with Löwdin's projections of the states", "program": "our DFT code", "known_error": "In our tests on 61 crystals, our DFT code and VASP agreed within 0.05 eV on a centre and 1 point on a share nine times in ten, but another choice of orbitals often changes a share by 10 to 60% of itself, and typically moves a centre by 0.1 eV, or by 0.3 for an early metal's d and 0.7 for a metal's p."}, "notes": ["Our DFT code projects the states on free atoms' orbitals, made orthogonal by Löwdin's method, and our own script averages over energy, so counts and shares are approximate.", "A shell's centre is the mean energy of the middle 80% of its filled states, over all its element's atoms, and its marks are the means around their 10% and 90% points. Its count includes its share of the bonds, so a formally empty shell has one too.", "Energies are from the Fermi level, and states are counted down to −12 eV, or −17 for W 5d. A shell may have gaps between its marks, so its centre is a mean and needn't be a level. Weight in a distant band can pull a mark far out, and the centre too.", "Densities of states are of both spins, and are converged to about 5%, except beside narrow peaks and in dips. Those at the Fermi level are averaged over about 0.1 eV, so beside a steep edge they take in its tail.", "The rest of the states lies in shells that aren't named, such as most elements' outer s, or in no orbital, as between the atoms. Most metals' empty p shells aren't projected on, so their neighbours' counts and shares take in part of that weight.", "These states are calculated without spin–orbit coupling, which would split Pt 5d and W 5d.", "The remaining notes are on the crystal's structure and ground state.", "r²SCAN puts the magnetic metals Cr, Fe and Co too low in energy beside many of their compounds, so one that has been made can seem unstable, most of all where that element is among its competing phases.", "r²SCAN can give a metal moments that are too large, or that the real one lacks, and can choose the wrong order."], "structure": {"cell": {"a": 2.758, "c": 11.71}, "sites": [["W", "1a", 0, 0, 0], ["Fe", "1d", 0.5, 0.5, 0.5], ["Pt", "2g", 0, 0, 0.3469], ["Pt", "2h", 0.5, 0.5, 0.1641]], "relaxed_in": "r²SCAN", "starting_structure": "a calculated one from the Alexandria database"}, "values": {"filled_shells": {"W 5d": {"electrons_per_atom": 4.9, "centre_eV": -3.5, "lower_mark_eV": -6.7, "upper_mark_eV": -0.6}, "Fe 3d": {"electrons_per_atom": 6.5, "centre_eV": -3.57, "lower_mark_eV": -5.7, "upper_mark_eV": -0.8}, "Pt 5d": {"electrons_per_atom": 9.0, "centre_eV": -3.79, "lower_mark_eV": -6.3, "upper_mark_eV": -1.3}}, "states_at_the_fermi_level_per_eV_per_atom": 0.58, "mean_states_per_eV_per_atom_in_ranges_from_the_fermi_level": {"−1.5 to 0 eV": 0.83, "−0.3 to 0 eV": 0.65, "0 to 0.3 eV": 0.56, "0 to 1.5 eV": 0.69}, "shares_at_the_fermi_level_percent": {"Pt 5d": 42, "Fe 3d": 22, "W 5d": 22, "the rest": 14}, "states_at_the_fermi_level_per_eV_per_atom_of_its_element": {"W 5d": 0.75, "Fe 3d": 0.78, "Pt 5d": 0.36}}, "ground_state": {"method": "r²SCAN", "program": "our DFT code", "energy_above_hull_meV_per_atom": 24, "magnetic_order": "antiferromagnetic"}, "notes_on_the_results": {"notes": ["Within 1.5 eV of the Fermi level the density of states, per eV and atom and averaged over about 0.1 eV, is highest (1.16) at the lower end of that range. Within 1.5 eV of the Fermi level it is lowest (0.56) at +0.15 eV."]}, "run_times": {"this_property": ["Our DFT code, r²SCAN single point with density of states (12 atoms, 507 k-points, 1,728-point k-mesh for the density of states, spin-polarised): 35 s on 16 vCPUs (AMD EPYC)."]}}